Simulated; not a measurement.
{"formula": "Mn3Sb(PO4)4", "space_group": "Cm", "property": "magnetic ground state among collinear orders", "method": {"name": "r²SCAN+U (U = 1.7 eV on Mn)", "program": "dft", "known_error": "On oxides and halides with a U in our tests, it told rightly whether a magnet has a net moment or is an antiferromagnet in 158 of 184, missed measured ordered moments by 0.3 μB on average, and gave an order to 10 of 11 that really have none. Its competing phases and elements may have used any of our builds. Put on one zero, their energies agreed within 0.13 meV per atom in nine of ten, but about one magnetic run in fifty ended in another state."}, "notes": ["The moments are spins alone, and a site's is that within a sphere whose radius is about 0.4 of its atom's shortest bond.", "A label such as Mn1 counts that element's sites, in the structure's order.", "The values with spin–orbit coupling rest on a further run, with no atom moved and the spins started along c. All the others leave it out.", "In our tests on oxides, the gap in r²SCAN with a U missed measured ones by 0.5 eV on average, and was about as often too wide as too narrow."], "caution": "Some of these results are doubtful; see the notes after them.", "structure": {"cell": {"a": 9.775, "b": 12.173, "c": 9.841, "beta": 92.11}, "sites": [["Mn", "2a", 0, 0, 0], ["Mn", "2a", 0.4921, 0, 0.0058], ["Mn", "4b", 0.0825, 0.2498, 0.4378], ["Mn", "4b", 0.2515, 0.2502, 0.933], ["Sb", "2a", 0.3164, 0, 0.5044], ["Sb", "2a", 0.8343, 0, 0.5156], ["P", "2a", 0.1081, 0, 0.2999], ["P", "2a", 0.2324, 0, 0.8183], ["P", "2a", 0.5983, 0, 0.3211], ["P", "2a", 0.7305, 0, 0.8231], ["P", "4b", 0.3481, 0.2379, 0.6374], ["P", "4b", 0.4955, 0.25, 0.1146], ["O", "2a", 0.1391, 0, 0.1509], ["O", "2a", 0.1958, 0, 0.6604], ["O", "2a", 0.3879, 0, 0.838], ["O", "2a", 0.444, 0, 0.3542], ["O", "2a", 0.6071, 0, 0.1684], ["O", "2a", 0.6906, 0, 0.6707], ["O", "2a", 0.8879, 0, 0.8372], ["O", "2a", 0.9577, 0, 0.3216], ["O", "4b", 0.1502, 0.25, 0.0907], ["O", "4b", 0.1752, 0.4024, 0.391], ["O", "4b", 0.1654, 0.1007, 0.8821], ["O", "4b", 0.1677, 0.3995, 0.8936], ["O", "4b", 0.1878, 0.0956, 0.3836], ["O", "4b", 0.1964, 0.2402, 0.6087], ["O", "4b", 0.378, 0.2467, 0.7898], ["O", "4b", 0.4144, 0.1271, 0.5795], ["O", "4b", 0.4259, 0.3238, 0.5563], ["O", "4b", 0.4213, 0.1504, 0.0445], ["O", "4b", 0.4243, 0.3507, 0.0461], ["O", "4b", 0.4736, 0.2483, 0.2658]], "relaxed_in": "r²SCAN+U (U = 1.7 eV on Mn)", "starting_structure": "a calculated one from the Materials Project"}, "values": {"magnetic_order": "antiferromagnetic", "kind_of_order_is_decided_in_this_method": false, "net_moment_μB_per_formula_unit": 0.0, "site_moments_μB": {"Mn1": [3.53, -3.53], "Mn2": [3.47, -3.47], "Mn3": [3.96, -3.96], "Mn4": [3.37, -3.37]}, "with_spin_orbit": {"sizes_of_spin_moments_μB": {"Mn": {"from": 3.37, "to": 3.95}}}, "without_it_on_the_same_k_points": {"sizes_of_spin_moments_μB": {"Mn": {"from": 3.37, "to": 3.96}}}, "list_of_orders": [{"order": "the ground state's order (spins opposed in all of the Mn2–Mn4 pairs at 3.90 Å, all of the Mn1–Mn4 pairs at 3.93 Å, none at 3.98 Å, none of the Mn2–Mn4 pairs at 4.04 Å and none of the Mn3–Mn4 pairs at 5.09 Å)", "energy_meV_per_magnetic_atom": -0.6}, {"order": "parallel spins", "energy_meV_per_magnetic_atom": 0}, {"order": "spins opposed in all of the Mn2–Mn4 pairs at 3.90 Å, all of the Mn1–Mn4 pairs at 3.93 Å, none at 3.98 Å, none of the Mn2–Mn4 pairs at 4.04 Å and all of the Mn3–Mn4 pairs at 5.09 Å", "energy_meV_per_magnetic_atom": 0.9}]}, "ground_state": {"method": "r²SCAN+U", "program": "dft", "energy_above_hull_meV_per_atom": 69}, "notes_on_the_results": {"notes": ["By their coarse meshes of k-points, the list's energies can be several meV off.", "The magnetic order is undecided, since the lowest states are too close to rank with confidence. One of them has a net moment of 13.0 μB per formula unit, and the values are for another. Spins are opposed in all of the Mn2–Mn4 pairs at 3.90 Å and in all of the Mn1–Mn4 pairs at 3.93 Å. The spins form alternating (1 0 −1) layers, 1.1 to 1.2 Å apart.", "This is the lowest state found from 45 collinear starts. The list's distances and energies, per Mn, are from rougher runs with fewer k-points, on the structure relaxed from parallel spins. With the two compared states relaxed and with the full k-points, this state lies 1.1 meV per Mn below parallel spins. The list leaves out further states, from +1.6 up.", "The electrons with a U may settle in several states, and this is the lowest that a search found in this cell.", "The ground state's band edges weren't searched for again with spin–orbit coupling, so its gap with that may be too wide."]}}